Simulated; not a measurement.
{"formula": "Li2WO3(TeO3)", "space_group": "P2_1/c", "property": "relaxed structure and ground state", "method": {"name": "LAK", "program": "VASP 6.6.1", "in_general": "The crystal is relaxed with density functional theory in VASP, a plane-wave PAW code, using LAK, a meta-GGA functional, with spin. DFT starts from a learned potential's guess (PET-MAD or PET-OMat) where that lies near the starting structure, and from the starting structure too where the guess goes far. A few collinear magnetic orders are tried wherever a moment survives, and the relaxation keeps the starting symmetry unless such an order lowers it. All this is at 0 K, for perfectly ordered crystals, without zero-point energy, spin–orbit coupling, a Hubbard U or long-range dispersion forces. VASP gives the energies, forces and stresses, and our own optimiser moves the atoms and the cell, with the stress corrected for the finite cutoff."}, "structure": {"cell": {"a": 5.443, "b": 13.161, "c": 8.528, "beta": 124.61}, "sites": [["Li", "4e", 0.035, 0.066, 0.2373], ["Li", "4e", 0.2642, 0.1414, 0.0187], ["W", "4e", 0.4756, 0.0891, 0.7545], ["Te", "4e", 0.1833, 0.7065, 0.9366], ["O", "4e", 0.1764, 0.0535, 0.7749], ["O", "4e", 0.1988, 0.6898, 0.7165], ["O", "4e", 0.2174, 0.2465, 0.6888], ["O", "4e", 0.3013, 0.0218, 0.1653], ["O", "4e", 0.3021, 0.0881, 0.506], ["O", "4e", 0.3259, 0.6567, 0.4684]], "relaxed_in": "LAK", "starting_structure": "a measured one from the Crystallography Open Database", "before_relaxation": {"space_group": "P2_1/c", "cell": {"a": 5.395, "b": 12.944, "c": 8.527, "beta": 124.87}, "sites": [["Li", "4e", 0.043, 0.068, 0.2361], ["Li", "4e", 0.265, 0.146, 0.0212], ["W", "4e", 0.4721, 0.0929, 0.7549], ["Te", "4e", 0.1828, 0.7042, 0.9321], ["O", "4e", 0.1566, 0.0557, 0.7604], ["O", "4e", 0.1961, 0.6929, 0.7114], ["O", "4e", 0.2197, 0.2482, 0.6932], ["O", "4e", 0.3086, 0.0201, 0.1636], ["O", "4e", 0.3123, 0.0929, 0.5081], ["O", "4e", 0.331, 0.6574, 0.4691]]}}, "values": {"volume_Å3_per_atom": 12.57, "density_g_per_cm3": 5.57, "formation_energy_eV_per_atom": -2.08, "band_gap_eV": 4.28, "least_direct_gap_eV": 4.3, "magnetic_order": "none"}, "measured": ["Measured at 293 K: a = 5.395 Å, b = 12.944 Å, c = 8.527 Å and β = 124.87° (Nguyen and Halasyamani, Inorganic Chemistry, 2012; COD 4330276). The relaxed volume is 2.9% larger. In the measured cell, the relaxed fractional coordinates put every atom within 0.12 Å of its measured place."], "notes_on_the_results": {"notes": ["Relaxed Li₂WO₃(TeO₃): space group P2_1/c, 40 atoms in the primitive cell, 12.57 Å³ per atom, 5.57 g/cm³", "Neighbours: Li1 has 4 O at 1.91 to 2.11 Å [LiO₄, with angles of 100 to 129°; 1 more O at 2.78 Å]. Li2 has 5 O (1 at 1.95, 3 at 2.18 and 1 at 2.24 Å). W has 6 O (3 at 1.76 to 1.80 and 3 at 2.11 to 2.38 Å) [WO₆ octahedron, uneven bonds, angles 75 to 104°]. Te has 3 O (1 at 1.88, 1 at 1.92 and 1 at 1.94 Å) [TeO₃ trigonal pyramid]. O1 has 1 W at 1.80 Å and 2 Li at 1.92 and 2.18 Å. O2 has 1 Te at 1.94 Å, 1 W at 2.11 Å and 1 Li at 2.24 Å. O3 has 1 Te at 1.88 Å, 1 Li at 2.18 Å and 1 W at 2.38 Å. O4 has 1 W at 1.77 Å and 2 Li at 1.95 and 1.96 Å. O5 has 1 W at 1.76 Å and 1 Li at 1.91 Å. O6 has 1 Te at 1.92 Å, 2 Li at 2.11 and 2.18 Å and 1 W at 2.15 Å. The shortest Li–Li distance is 2.94 Å and Li–W 3.13 Å.", "Formation energy: −2.080 eV per atom, from bcc Li (space group Im-3m), bcc W (space group Im-3m), trigonal Te (space group P3_121) and O₂ molecules.", "Magnetism: no moments survive from a start with parallel spins.", "Band gap (LAK): 4.28 eV, indirect, from Γ to a point near k = (0.04, 0.06, −0.4). The least direct gap is 4.30 eV, at Γ. Here k is in the reciprocal axes of the conventional cell."]}, "run_times": {"this_calculation": ["The learned potential PET-MAD, first guess at the structure, which DFT may not use (40 atoms): 13 s on 4 vCPUs (Intel Xeon).", "VASP, LAK single point, 2 runs (40 atoms): 17 min (48 k-points) and 42 min (12 k-points, spin-polarised, light settings) on 16 vCPUs (AMD EPYC).", "The learned potential PET-OMat, finite-difference Hessian to precondition DFT's relaxation (40 atoms): 19 s on 4 vCPUs (Intel Xeon).", "VASP, LAK relaxation (40 atoms, 12 k-points, 12 steps): 61 min on 16 vCPUs (AMD EPYC).", "VASP, LAK single point with band energies (40 atoms, 20 k-points, bands at 109 k-points): 64 min on 16 vCPUs (AMD EPYC).", "Together these used 49 vCPU-hours."]}}